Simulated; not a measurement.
{"formula": "Rb2Np2SnSe6", "space_group": "C2/m", "property": "effective masses", "method": {"name": "r²SCAN+rVV10 without spin–orbit coupling or phonons, as the bare bands' conductivity masses, averaged over each edge's carriers at 300 K", "program": "The DFT code and BoltzTraP2 26.3.1"}, "notes": ["A carrier's mass is the harmonic mean over directions.", "The distance to the next band is the least at one k-point, among the states within 0.1 eV of the edge.", "The masses are averaged over magnetic domains.", "The moments are held in their order, which a real crystal may have lost at 300 K. Another order, even of nearly the same energy, can halve or double a heavy mass.", "Values are capped at 50 mₑ. A heavier mass is only rough, and the interpolation's noise can make it far too light.", "In reality an actinide's 5f bands are much changed by spin–orbit coupling and by correlation, which are left out, so the figures for any edge that is made of them are only a rough guide.", "The remaining notes are on the crystal's structure and ground state.", "A partly filled 5f shell has several states in r²SCAN, and a calculation can end in one that is up to 0.1 eV per atom above the lowest, with another gap and another ranking of the magnetic orders.", "The ground state's moments on neptunium are the spins alone, without the orbital moments that spin–orbit coupling brings. The real moments on neptunium, and their order, may be quite different, or they may vanish.", "r²SCAN puts the filled 5f levels of neptunium too high and the empty ones too low, so the real gap may be much wider than r²SCAN's.", "r²SCAN+rVV10 can choose the wrong magnetic order, or give one to a crystal that really has none."], "caution": "Some of these results are doubtful; see the notes after them.", "values": {"electron_mass_mₑ": "over 50", "electron_masses_by_direction_mₑ": {"along b": 39, "along a": "over 50", "normal to the ab plane": "over 50"}, "electron_density_of_states_mass_mₑ": 16, "effective_density_of_conduction_states_at_300_K_per_cm3": 1.5e+21, "distance_to_the_next_conduction_band_of_its_spin_eV": 0.04, "hole_mass_mₑ": 6.4, "hole_masses_by_direction_mₑ": {"along b": 3.1, "along a": 7.3, "normal to the ab plane": "over 50"}, "hole_density_of_states_mass_mₑ": 8.0, "effective_density_of_valence_states_at_300_K_per_cm3": 5.7e+20, "distance_to_the_next_valence_band_of_its_spin_eV": 0.09}, "structure": {"cell": {"a": 7.322, "b": 12.73, "c": 8.253, "beta": 106.09}, "sites": [["Rb", "4g", 0, 0.1591, 0], ["Np", "4h", 0, 0.3339, 0.5], ["Sn", "2c", 0, 0, 0.5], ["Se", "4i", 0.2906, 0, 0.3045], ["Se", "8j", 0.2351, 0.1755, 0.6937]], "relaxed_in": "r²SCAN+rVV10", "starting_structure": "a calculated one from the Alexandria database"}, "ground_state": {"method": "r²SCAN+rVV10", "program": "dft", "energy_above_hull_meV_per_atom": 31, "magnetic_order": "antiferromagnetic"}, "notes_on_the_results": {"notes": ["Electrons: 38.9 mₑ along b, 57 along a and 940 normal to the ab plane, with a harmonic mean of 68. Their density-of-states mass, with all bands and valleys, is 15.5 mₑ. At the edge's own wavevector, the next band of its spin lies 0.16 eV higher. Among the states within 0.1 eV of the edge, that vertical distance falls to about 0.04 eV.", "Holes: 3.14 mₑ along b, 7.33 along a and 94 normal to the ab plane, with a harmonic mean of 6.45. Their density-of-states mass, with all bands and valleys, is 8.02 mₑ. At the edge's own wavevector, the next band of its spin lies 0.27 eV lower. Among the states within 0.1 eV of the edge, that vertical distance falls to about 0.09 eV.", "The gap of these bands, 0.63 eV, is well under HSE06's, 1.37, so their edges may be other states than the real ones, or have other shapes.", "The magnetic cell is twice as large as the crystal's primitive cell. That folds the bands, so the next band can be the same one, brought from another wavevector.", "The remaining notes are on the crystal's structure and ground state.", "The ground state's band edges weren't searched for again with spin–orbit coupling, so its gap with that may be too wide."], "on_the_method": {"known_error": "We have no test on magnets or on bands as narrow as its electrons' and holes', whose masses depend strongly on the functional, and whose real carriers often hop as small polarons."}}, "run_times": {"this_property": ["r²SCAN+rVV10 single point with band energies, 6 runs (22 atoms, 72 k-points, spin-polarised): from 16 min (bands at 110 k-points) to 24 min (bands at 2 k-points) on 16 vCPUs, summing to 2.0 h.", "BoltzTraP2, band interpolation and Boltzmann transport (22 atoms, 16 bands, 412 irreducible k-points): 8 s on 4 vCPUs (AMD EPYC).", "Together these used 33 vCPU-hours."]}}